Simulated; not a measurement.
{"formula": "Ra2MnPuO6", "space_group": "Fmmm", "property": "refractive index and optical absorption", "method": {"name": "r²SCAN+U by independent particles, moved to HSE06's gap, without excitons, local fields, phonons or spin–orbit coupling", "program": "our DFT code", "known_error": "We have no test on magnets, and in our tests on 54 other crystals with direct gaps over 1.2 eV, it missed the refractive index measured below the gap by 3% on average."}, "notes": ["Spin–orbit coupling, which is left out, splits a partly filled f shell, and may change the gap and this spectrum markedly.", "The onsets share the error of HSE06's gap. We have no test on such magnets, and in our tests on four magnetic dioxides of actinides HSE06 missed the measured gap by 0.3 eV on average.", "The remaining notes are on the crystal's structure and ground state.", "Nearly all the compounds of Ra from which the hull is built are copies of like elements' compounds, so a missing competing phase is likelier than usual.", "A partly filled 5f shell has several states in r²SCAN, and a calculation can end in one that is up to 0.1 eV per atom above the lowest, with another gap and another ranking of the magnetic orders. An order of the 5f electrons can distort a crystal far more here than it really does: in our tests it strained a cubic one by 3.5%.", "r²SCAN puts the filled 5f levels of plutonium too high and the empty ones too low, so the real gap may be much wider than r²SCAN's, as it was by 1.5 to 2 eV in our tests of three dioxides.", "With spin–orbit coupling a gap in r²SCAN+U is usually too narrow, so it needn't be nearer the real one than the gap without.", "r²SCAN+U can choose the wrong magnetic order, or give one to a crystal that really has none."], "caution": "Some of these results are doubtful; see the notes after them.", "structure": {"cell": {"a": 8.325, "b": 8.383, "c": 8.719}, "sites": [["Ra", "8f", 0.25, 0.25, 0.25], ["Mn", "4a", 0, 0, 0], ["Pu", "4b", 0, 0, 0.5], ["O", "8g", 0.2352, 0, 0], ["O", "8h", 0, 0.2304, 0], ["O", "8i", 0, 0, 0.2713]], "relaxed_in": "r²SCAN+U (U = 1.7 eV on Mn)", "starting_structure": "a guess, made by putting other elements into another crystal's structure, with its cell estimated from like compounds, by learned potentials and a fit to DFT's volumes"}, "values": {"refractive_index_at_long_wavelengths": 2.17, "electronic_permittivity": 4.73, "refractive_index_at_589_nm": 2.25, "refractive_index_at_589_nm_by_polarisation": {"along a": 2.26, "along b": 2.18, "along c": 2.32}, "birefringence_at_long_wavelengths": 0.125, "birefringence_at_589_nm": 0.139, "abbe_number": 17, "onset_of_direct_absorption_at_1_per_μm_eV": 2.92, "onset_above_band_gap_eV": 0.1, "onset_of_direct_absorption_at_10_per_μm_eV": 4.62, "direct_absorption_at_589_nm_per_μm": 0, "efficiency_of_an_ideal_solar_cell_0.5_μm_thick_by_direct_absorption_percent": 4.7}, "ground_state": {"method": "r²SCAN+U", "program": "our DFT code", "energy_above_hull_meV_per_atom": 17, "magnetic_order": "antiferromagnetic"}, "repeats": [{"of": "an absorption spectrum", "report": ["Optical spectrum by independent particles, in VASP with r²SCAN+U, on the structure that r²SCAN+U relaxed in our DFT code, without excitons, local fields, phonons or spin–orbit coupling. It takes from our DFT code what the highest bands add to ε₁. VASP's own direct gap at our DFT code's k-point is 0.97 eV, against 0.97 in our DFT code. VASP's spectrum is moved to the first run's gaps in HSE06, which weren't repeated here.", "It gives: Kane energy of the transition across the least direct gap, 0.00 eV; photon energy at which absorption reaches 1 per μm, 2.92 eV; height of the onset of absorption above the band gap, 0.10 eV; absorption coefficient at 589 nm, 0.00 per μm; refractive index at 589 nm, 2.24; birefringence at 589 nm, 0.141; electronic permittivity by independent particles, 4.67; Abbe number, 17.3; long-wave birefringence by independent particles, 0.127; limiting solar efficiency of a film 500 nm thick, 4.6%."]}], "notes_on_the_results": {"notes": ["Every transition is moved up by 1.92 eV, which makes the least direct gap 2.89 eV, as in HSE06. The band gap in HSE06 is 2.81 eV, and without phonons nothing is absorbed between the two.", "The transition across r²SCAN+U's least direct gap is forbidden or nearly so: its Kane energy 2|p|²/m is under 0.01 eV. The first transition at that point whose mean Kane energy is 1 eV or more lies 2.08 eV higher.", "Some polarisation reaches 1 per μm at 2.91 eV, but from 3.55 to 3.71 eV none does, and only at 4.14 eV do they all. By axis, it is first reached at 2.91 eV along a, 2.91 eV along b and 4.12 eV along c. In between, the strongest absorption falls back to 0.20 per μm, at 3.62 eV.", "Up to 10 eV, the mean ε₂, smoothed by 0.1 eV, has 5 peaks, of which the lowest in energy and the most prominent are 0.74 at 3.2 eV, 7.4 at 4.9 eV, 4.4 at 6.6 eV and 3.1 at 9.0 eV.", "Sunlight (AM1.5G) offers 3.0 mA/cm² above the band gap of 2.81 eV, of which a film 500 nm thick on a mirror, with no reflection at its front, absorbs 2.0 by direct transitions. With only the radiative loss of a perfect absorber with that gap, a film's efficiency would be 4.7%. That is as uncertain as the absorption near the edge.", "The shift exceeds the gap that it corrects, so the strength of the absorption near the edge is uncertain. Where that absorption is strong, the index is uncertain too, even at long wavelengths. In a magnet one shift for all transitions is crude, and those within an ion's own shell, which colour many such crystals, are missing. With Pu, spin–orbit coupling could lower the edge by anything from almost nothing to about 1.2 eV, and no value from this spectrum is corrected for that. If p, d or f levels of Pu form a band edge, spin–orbit coupling mixes them, which can brighten a weak or forbidden transition, though not one that parity forbids, and can shrink the spread between polarisations. r²SCAN+U misplaces the f levels of Pu, so the transitions from or to them are unreliable.", "A weaker band lies below the main absorption, and the onset at 1 per μm may be either's.", "The remaining notes are on the crystal's structure and ground state.", "The crystal's structure is within 0.1 Å of space group I4/mmm.", "The crystal's relaxation began in space group Fm-3m with 10 atoms in the primitive cell, and didn't keep that symmetry.", "The ground state's moments on plutonium are the spins alone, without the orbital moments that spin–orbit coupling brings. The real moments on plutonium, and their order, may be quite different, or they may vanish.", "The pattern of the opposed spins is in doubt, since the order that was lowest in rougher runs seems to lack a change of structure by which the ground state gained.", "Against the structure on which the magnetic orders were first compared, the lowest one's relaxation strains the crystal by up to 3.0% and shifts atoms by up to 0.16 Å."]}, "run_times": {"this_property": ["Our DFT code, HSE06 single point with band energies, 2 runs (20 atoms, 16 k-points, bands at 4 k-points, spin-polarised): 3.0 to 3.7 min each on 32 vCPUs (AMD EPYC).", "Our DFT code, PBEsol+U single point, 2 runs (20 atoms, 8 k-points, spin-polarised): 18 to 25 s each on 4 vCPUs (Intel Xeon).", "Our DFT code, PBEsol+U search for the lowest filling of the orbitals (20 atoms, 8 k-points, spin-polarised, light settings): 81 s on 4 vCPUs (Intel Xeon).", "Our DFT code, r²SCAN+U single point with independent-particle optics, 2 runs (20 atoms, 192 k-points, spin-polarised): 56 s (1 k-point for the optics, 81 empty bands) and 25 min (118 empty bands, k·p interpolation between the k-points) on 16 vCPUs (Intel Xeon).", "Together these used 11 vCPU-hours."]}}